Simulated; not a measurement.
{"property": "hyperfine couplings of a paramagnetic defect, as ESR and ENDOR would see them", "host": "wurtzite GaN", "formula": "GaN", "defect": "As on a site of N next to Cd on a site of Ga", "symbol": "As_N–Cd_Ga", "charge": 0, "spin_S": "1/2", "method": "Every coupling is calculated by DFT, and not measured, in the plane-wave PAW program VASP 6.6.1 (a patched build), with the tensors as in Szász, Hornos, Marsman and Gali (Phys. Rev. B 88, 075202). Each is under its method's name: the screened hybrid HSE06; DD-PBE0, an unscreened hybrid with a share of 1/ε∞ = 0.184 of exact exchange (with ε∞ from r²SCAN in our DFT code); the meta-GGA r²SCAN; or the GGA PBEsol. With less exact exchange a trapped carrier tends to spread further. The cell has 156 sites, on r²SCAN's lattice from our DFT code, with the Γ point alone, a cutoff of 405 eV and the PAW files As_GW, Cd_GW, Ga_d_GW and N. The starting structure and the spin came from an earlier search over sites, shapes and spins, in r²SCAN and HSE06 in our DFT code. HSE06 relaxed it at that spin, aiming at forces under 0.05 eV/Å. Each method was then made self-consistent at that one structure and spin, from HSE06's orbitals. To show the one k-point's error, which is probably smaller in the hybrids, PBEsol was also run on a 2×2×2 Monkhorst–Pack mesh. The contact term includes VASP's perturbative term for the core's polarisation at N, which VASP finds with a GGA's potential in every method. It leaves out the frozen core's polarisation at As, Cd and Ga. The calculation is scalar-relativistic, with no spin–orbit coupling, and so has no g shift and no orbital term. It has no vibrations either. Nuclear spins, moments and abundances are from EasySpin's table, after Stone (IAEA INDC(NDS)-0658 and 0650).", "lab_check": "For nuclei other than transition-metal guests' own, the method passed its check against 73 measured couplings of 45 centres: HSE06's median error in a coupling's size was 7%, with 65 within 30%. DD-PBE0's was 7%, r²SCAN's 10% and PBEsol's 19%. HSE06's median error in 16 measured quadrupole couplings' sizes was 8%, and 58 of 71 centres had the point group of their source's model. Signs weren't checked, and many of the measured values were read from abstracts or from others' tables. Another 8 measured centres have no finished calculation.", "known_error": "In tests in HSE06 on a few centres, the largest coupling of the atom with the most spin changed by up to 7% in a cell twice as large (5 centres, in SiC, AlN, Si₃N₄ and HfO₂), by up to 3% with a higher cutoff and finer grids (9 centres), and by under 1% when relaxed further (10). In the first two of those tests, weaker couplings changed by up to 11% and 6%. All of those were at the Γ point. For five more centres in smaller cells of InGaZnO₄, In₂O₃ and ZnO, three of them at a mean-value point, the higher cutoff and finer grids changed none by over 4%. In narrower gaps the spin reaches further, and the errors are larger: for Se⁺ in Si, in PBEsol, 512 sites on a mesh changed the nearest Si's coupling by about 20%, and a weaker one by over a factor of two. Each PAW file was tested on a few small radicals or free ions, against all-electron X2C in PySCF in the same functional, with the coupling's operator by our own code. Each isotope below has VASP's error in a for the worst test with s-like spin, and for the worst with pure p or d spin, whose a comes from polarisation alone, where there was such a test. Those errors are percentages of the all-electron HSE06 value, and a positive one lies on the side away from zero. With p or d spin, much of r²SCAN's and PBEsol's difference from HSE06 in a is this error in the core's treatment, so b and the atoms' spins compare the functionals more fairly. The field gradients weren't tested in that way. Quadrupole couplings of B, Zn, Ga, Ge and In may be somewhat off. Searching 61 defects again, with three times the random moves, found a lower state at 7 of their 183 stable charges (4%).", "definitions": "Couplings are for H = S·A·I, with the state's whole spin S, and include the sign of the isotope's magnetic moment. The isotropic part a is the contact term. The axial part b is half of the dipolar principal value of largest size, so an axial tensor has a + 2b along its axis and a − b across it. At g = 2, 28.0 MHz splits a line by 1 mT. Vzz is the electric field gradient's principal value of largest size, and η is |Vxx − Vyy|/|Vzz|. In the methods other than HSE06, b and Vzz are from the principal values whose axes lie nearest to HSE06's. An atom's spin is the net spin, in electrons, of all the space that is nearer to it than to any other atom, so a vacancy's is shared among its neighbours. The parts by angular momentum are those within its PAW sphere, which misses much of a diffuse orbital and can take in some of a neighbour's. Places are in Å from the defect's middle. They and the axes are in the Cartesian frame of the primitive cell below. A small v is a vacancy.", "structure_in_HSE06": {"in_words": "One As lies on a 4-fold site of N, with 3 Ga at 2.27 to 2.28 Å and 1 Cd at 2.47 Å. One Cd lies 0.46 Å from a 4-fold site of Ga, with 3 N at 2.12 to 2.13 Å and 1 As at 2.47 Å. Those two atoms are 2.47 Å apart.", "atoms_as_element_x_y_z_spin": ["As -1.01 -0.57 -0.43 0.49", "Cd 1.01 0.57 0.43 0.10", "N 2.46 -0.69 -0.47 0.07", "N 0.63 2.46 -0.47 0.07", "N 0.62 0.36 2.51 0.07", "Ga -2.81 0.55 0.40 0.01", "Ga -0.93 -2.69 0.40 0.01", "Ga -0.93 -0.53 -2.71 0.01"]}, "spin_on_all_atoms_by_element": {"HSE06": {"As": 0.49, "Cd": 0.1, "Ga": 0.04, "N": 0.37}, "DD-PBE0": {"As": 0.47, "Cd": 0.1, "Ga": 0.04, "N": 0.39}, "r²SCAN": {"As": 0.45, "Cd": 0.1, "Ga": 0.04, "N": 0.41}, "PBEsol": {"As": 0.4, "Cd": 0.1, "Ga": 0.06, "N": 0.43}, "PBEsol on the mesh": {"As": 0.41, "Cd": 0.1, "Ga": 0.06, "N": 0.43}}, "isotopes": {"⁷⁵As": {"I": "3/2", "γ/2π_MHz/T": 7.315, "Q_barn": 0.314, "natural_abundance_percent": 100.0, "tests_on_radicals": {"with s-like spin": {"all_electron_a_in_HSE06_MHz": 1127, "VASP's_error_percent": {"HSE06": 2, "r²SCAN": -3, "PBEsol": 3}}, "with pure p spin": {"all_electron_a_in_HSE06_MHz": -25.0, "VASP's_error_percent": {"HSE06": 43, "r²SCAN": 218, "PBEsol": -30}}, "VASP's_error_in_b_in_HSE06_percent": 1}}, "¹¹¹Cd": {"I": "1/2", "γ/2π_MHz/T": -9.069, "natural_abundance_percent": 12.8, "tests_on_radicals": {"with s-like spin": {"all_electron_a_in_HSE06_MHz": -3658, "VASP's_error_percent": {"HSE06": -2, "r²SCAN": -4, "PBEsol": 2}}, "VASP's_error_in_b_in_HSE06_percent": 3}}, "⁶⁹Ga": {"I": "3/2", "γ/2π_MHz/T": 10.248, "Q_barn": 0.171, "natural_abundance_percent": 60.108, "tests_on_radicals": {"with s-like spin": {"all_electron_a_in_HSE06_MHz": 1783, "VASP's_error_percent": {"HSE06": -1, "r²SCAN": -3, "PBEsol": 0}}, "with pure p spin": {"all_electron_a_in_HSE06_MHz": -310, "VASP's_error_percent": {"HSE06": 22, "r²SCAN": 31, "PBEsol": 5}}, "VASP's_error_in_b_in_HSE06_percent": -2}}, "¹⁴N": {"I": "1", "γ/2π_MHz/T": 3.078, "Q_barn": 0.02044, "natural_abundance_percent": 99.632, "tests_on_radicals": {"with s-like spin": {"all_electron_a_in_HSE06_MHz": 127, "VASP's_error_percent": {"HSE06": 2, "r²SCAN": 13, "PBEsol": 5}}, "with pure p spin": {"all_electron_a_in_HSE06_MHz": 26.2, "VASP's_error_percent": {"HSE06": 6, "r²SCAN": 67, "PBEsol": 22}}, "VASP's_error_in_b_in_HSE06_percent": 3}}}, "about_the_shells": "No symmetry was imposed on the runs. The approximate point group has those of the crystal's operations that keep the nearby atoms within 0.07 Å (0.2 Å in a flexible network, if its bonds match), and the main spins and their couplings within 15%, in HSE06 or on a mesh if one was run. Spins and tensors are averaged over it, since the supercell and its k-point often have less symmetry than the defect. Where they split like nuclei by more than that, the group found is too low. A shell is the nuclei of one element that lie about as far from the defect's middle and whose principal values match within about 5% of the largest, by symmetry or by chance. Its values are their mean, and its place, neighbours and axis are those of one of them. Only the defect's own atoms, those with the most spin and the most strongly coupled are given, and none that lies nearly as close to the defect's image in the next cell. The values are for one frozen structure, whose spin can be gathered on fewer atoms than ESR finds. A real centre that hops or tunnels between like distortions shows their average, and one on another of the host's sites may differ.", "approximate_point_group": "Cs", "shells": [{"nucleus": "⁷⁵As", "count": 1, "role": "the defect's own and the one with the most spin in HSE06", "place_Å": "-1.01 -0.57 -0.43", "neighbours": "3 Ga at 2.27 to 2.28 Å and 1 Cd at 2.47 Å", "spin_on_each_atom": {"HSE06": 0.489, "DD-PBE0": 0.472, "r²SCAN": 0.454, "PBEsol": 0.404, "PBEsol on the mesh": 0.406}, "spin_in_its_sphere_in_HSE06": {"s": 0.007, "p": 0.287}, "isotropic_a_MHz": {"HSE06": 36.4, "DD-PBE0": 20.1, "r²SCAN": 46.0, "PBEsol": 39.8, "PBEsol on the mesh": 38.6}, "axial_b_MHz": {"HSE06": 196, "DD-PBE0": 190, "r²SCAN": 183, "PBEsol": 163, "PBEsol on the mesh": 164}, "principal_values_in_HSE06_MHz": [428, -160, -159], "axis_of_b_in_HSE06": "0.82 0.48 0.31", "quadrupole_coupling_eQVzz/h_MHz": {"HSE06": 231, "DD-PBE0": 222, "r²SCAN": 204, "PBEsol": 188, "PBEsol on the mesh": 188}, "η_in_HSE06": 0.02}, {"nucleus": "¹¹¹Cd", "count": 1, "role": "the defect's own", "place_Å": "1.01 0.57 0.43", "from_the_nearest_atom_with_the_most_spin_Å": 2.47, "neighbours": "3 N at 2.12 to 2.13 Å and 1 As at 2.47 Å", "spin_on_each_atom": {"HSE06": 0.099, "DD-PBE0": 0.099, "r²SCAN": 0.095, "PBEsol": 0.099, "PBEsol on the mesh": 0.099}, "spin_in_its_sphere_in_HSE06": {"s": -0.009, "p": 0.049, "d": 0.043, "f": 0.005}, "isotropic_a_MHz": {"HSE06": 262, "DD-PBE0": 241, "r²SCAN": 243, "PBEsol": 120, "PBEsol on the mesh": 123}, "axial_b_MHz": {"HSE06": -75.8, "DD-PBE0": -74.9, "r²SCAN": -71.8, "PBEsol": -69.7, "PBEsol on the mesh": -70.2}, "principal_values_in_HSE06_MHz": [338, 338, 110], "axis_of_b_in_HSE06": "0.82 0.47 0.34"}, {"nucleus": "⁶⁹Ga", "count": 2, "place_Å": "-2.81 0.55 0.40", "from_the_nearest_atom_with_the_most_spin_Å": 2.27, "neighbours": "3 N at 1.92 to 1.94 Å and 1 As at 2.27 Å", "spin_on_each_atom": {"HSE06": 0.01, "DD-PBE0": 0.01, "r²SCAN": 0.008, "PBEsol": 0.011, "PBEsol on the mesh": 0.011}, "spin_in_its_sphere_in_HSE06": {"s": -0.003, "p": -0.002, "d": 0.006}, "isotropic_a_MHz": {"HSE06": -47.7, "DD-PBE0": -44.8, "r²SCAN": -45.5, "PBEsol": -32.0, "PBEsol on the mesh": -31.9}, "axial_b_MHz": {"HSE06": 2.42, "DD-PBE0": 2.39, "r²SCAN": 1.83, "PBEsol": 2.21, "PBEsol on the mesh": 2.22}, "principal_values_in_HSE06_MHz": [-50.7, -49.5, -42.9], "axis_of_b_in_HSE06": "0.66 -0.62 -0.42", "quadrupole_coupling_eQVzz/h_MHz": {"HSE06": 13.9, "DD-PBE0": 13.4, "r²SCAN": 12.3, "PBEsol": 12.0, "PBEsol on the mesh": 12.1}, "η_in_HSE06": 0.53}, {"nucleus": "⁶⁹Ga", "count": 1, "place_Å": "-0.93 -0.53 -2.71", "from_the_nearest_atom_with_the_most_spin_Å": 2.28, "neighbours": "3 N at 1.92 to 1.94 Å and 1 As at 2.28 Å", "spin_on_each_atom": {"HSE06": 0.008, "DD-PBE0": 0.009, "r²SCAN": 0.006, "PBEsol": 0.01, "PBEsol on the mesh": 0.01}, "spin_in_its_sphere_in_HSE06": {"s": -0.002, "p": -0.002, "d": 0.005}, "isotropic_a_MHz": {"HSE06": -46.0, "DD-PBE0": -43.4, "r²SCAN": -43.7, "PBEsol": -31.2, "PBEsol on the mesh": -32.8}, "axial_b_MHz": {"HSE06": 2.4, "DD-PBE0": 2.35, "r²SCAN": 2.01, "PBEsol": 2.0, "PBEsol on the mesh": 2.15}, "principal_values_in_HSE06_MHz": [-48.6, -48.2, -41.2], "axis_of_b_in_HSE06": "-0.42 -0.24 0.87", "quadrupole_coupling_eQVzz/h_MHz": {"HSE06": 17.8, "DD-PBE0": 17.2, "r²SCAN": 16.1, "PBEsol": 15.2, "PBEsol on the mesh": 15.6}, "η_in_HSE06": 0.42}, {"nucleus": "⁶⁹Ga", "count": 2, "place_Å": "-2.58 -5.20 0.26", "from_the_nearest_atom_with_the_most_spin_Å": 4.93, "neighbours": "4 N at 1.93 to 1.95 Å", "spin_on_each_atom": {"HSE06": 0.004, "DD-PBE0": 0.004, "r²SCAN": 0.004, "PBEsol": 0.005, "PBEsol on the mesh": 0.005}, "spin_in_its_sphere_in_HSE06": {"s": 0.001, "p": 0.003, "d": 0.001}, "isotropic_a_MHz": {"PBEsol": 19.2, "PBEsol on the mesh": 14.2}, "axial_b_MHz": {"HSE06": 2.34, "DD-PBE0": 2.41, "r²SCAN": 2.58, "PBEsol": 2.62, "PBEsol on the mesh": 2.75}, "principal_values_in_HSE06_MHz": [18.7, 11.8, 11.6], "axis_of_b_in_HSE06": "-0.07 0.93 -0.35", "quadrupole_coupling_eQVzz/h_MHz": {"HSE06": -5.83, "DD-PBE0": -5.76, "r²SCAN": -5.59, "PBEsol": -5.42, "PBEsol on the mesh": -5.54}, "η_in_HSE06": 0.31}, {"nucleus": "¹⁴N", "count": 3, "place_Å": "2.46 -0.69 -0.47", "from_the_nearest_atom_with_the_most_spin_Å": 3.47, "neighbours": "3 Ga at 1.90 to 1.92 Å and 1 Cd at 2.12 Å", "spin_on_each_atom": {"HSE06": 0.067, "DD-PBE0": 0.068, "r²SCAN": 0.071, "PBEsol": 0.07, "PBEsol on the mesh": 0.07}, "spin_in_its_sphere_in_HSE06": {"s": 0.003, "p": 0.049}, "isotropic_a_MHz": {"HSE06": 5.42, "DD-PBE0": 4.9, "r²SCAN": 6.62, "PBEsol": 3.7, "PBEsol on the mesh": 3.88}, "core's_part_of_a_in_HSE06_MHz": -3.67, "axial_b_MHz": {"HSE06": 3.71, "DD-PBE0": 3.74, "r²SCAN": 3.89, "PBEsol": 3.64, "PBEsol on the mesh": 3.61}, "principal_values_in_HSE06_MHz": [12.8, 1.74, 1.68], "axis_of_b_in_HSE06": "0.99 -0.10 -0.10", "quadrupole_coupling_eQVzz/h_MHz": {"HSE06": -0.65, "DD-PBE0": -0.65, "r²SCAN": -0.7, "PBEsol": -0.62, "PBEsol on the mesh": -0.61}, "η_in_HSE06": 0.48}, {"nucleus": "¹⁴N", "count": 2, "place_Å": "-2.58 -3.37 -0.37", "from_the_nearest_atom_with_the_most_spin_Å": 3.2, "neighbours": "4 Ga at 1.94 to 1.96 Å", "spin_on_each_atom": {"HSE06": 0.047, "DD-PBE0": 0.047, "r²SCAN": 0.05, "PBEsol": 0.049, "PBEsol on the mesh": 0.049}, "spin_in_its_sphere_in_HSE06": {"s": 0.003, "p": 0.032}, "isotropic_a_MHz": {"HSE06": 8.02, "DD-PBE0": 7.71, "r²SCAN": 9.02, "PBEsol": 7.05, "PBEsol on the mesh": 6.76}, "core's_part_of_a_in_HSE06_MHz": -2.29, "axial_b_MHz": {"HSE06": 2.37, "DD-PBE0": 2.39, "r²SCAN": 2.54, "PBEsol": 2.4, "PBEsol on the mesh": 2.37}, "principal_values_in_HSE06_MHz": [12.8, 5.66, 5.65], "axis_of_b_in_HSE06": "0.58 0.81 0.06", "quadrupole_coupling_eQVzz/h_MHz": {"HSE06": 0.47, "DD-PBE0": 0.47, "r²SCAN": 0.47, "PBEsol": 0.45, "PBEsol on the mesh": 0.44}, "η_in_HSE06": 0.83}, {"nucleus": "⁶⁹Ga", "count": 1, "place_Å": "-1.00 -0.57 2.88", "from_the_nearest_atom_with_the_most_spin_Å": 3.31, "neighbours": "4 N at 1.91 to 1.97 Å", "spin_on_each_atom": {"HSE06": -0.001, "DD-PBE0": -0.001, "r²SCAN": -0.001, "PBEsol": 0.0, "PBEsol on the mesh": 0.0}, "spin_in_its_sphere_in_HSE06": {"s": -0.001, "p": -0.001}, "isotropic_a_MHz": {"HSE06": -10.7, "DD-PBE0": -10.2, "r²SCAN": -10.4, "PBEsol": -8.57, "PBEsol on the mesh": -8.73}, "axial_b_MHz": {"HSE06": 0.33, "DD-PBE0": 0.35, "r²SCAN": 0.32, "PBEsol": 0.51, "PBEsol on the mesh": 0.45}, "principal_values_in_HSE06_MHz": [-11.1, -10.9, -10.1], "axis_of_b_in_HSE06": "0.79 0.46 0.40", "quadrupole_coupling_eQVzz/h_MHz": {"HSE06": -10.6, "DD-PBE0": -10.5, "r²SCAN": -10.3, "PBEsol": -9.88, "PBEsol on the mesh": -9.92}, "η_in_HSE06": 0.09}], "agreement_between_methods": {"about": "Each is against HSE06. The overlap is 1 − Σ|s − s′|/Σ(|s| + |s′|) over all atoms, and is 1 where their spins are the same. The counts and the mean are over the shells above that have a principal value of 5 MHz or more in HSE06, and the mean is of the changes' sizes, in the principal value whose axis lies nearest to that of HSE06's largest.", "DD-PBE0": {"overlap_of_the_atoms'_spins": 0.98, "shells_with_the_same_sign_of_a": "8 of 8", "same_strongest_shell": true, "mean_change_in_the_largest_principal_value_percent": 5}, "r²SCAN": {"overlap_of_the_atoms'_spins": 0.96, "shells_with_the_same_sign_of_a": "8 of 8", "same_strongest_shell": true, "mean_change_in_the_largest_principal_value_percent": 7}, "PBEsol": {"overlap_of_the_atoms'_spins": 0.92, "shells_with_the_same_sign_of_a": "8 of 8", "same_strongest_shell": true, "mean_change_in_the_largest_principal_value_percent": 23}}, "host_crystal": {"space_group": "P6_3mc", "primitive_cell_Å": ["3.1839 0.0000 0.0000", "-1.5920 2.7574 0.0000", "0.0000 0.0000 5.1846"], "supercell_matrix": [[3, -1, 1], [-2, -3, 2], [1, -2, -2]], "nearest_image_Å": 12.6}, "run_times": ["a rough start in PBEsol or PBEsol+U, an HSE06 relaxation, and the couplings in HSE06 and then in the three other methods, and in PBEsol on a mesh, in VASP (156 atoms): 6,637 s on 32 vCPUs (AMD EPYC)."]}